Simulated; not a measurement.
{"formula": "TaN", "space_group": "P-62m", "property": "phonon-limited electrical resistivity", "method": {"name": "Harmonic phonons and their coupling to the electrons by linear response in PBEsol, with spin–orbit coupling, and then the Boltzmann equation, whose result our own script scales to the converged plasma energy", "program": "dft", "known_error": "In our tests on 16 heavy metals it gave 0.6 to 1.3 times the measured resistivities, and typically 0.85 times."}, "notes": ["The mesh of phonons stands for a supercell 12 Å wide. The electrons' smearing of 0.4 eV, with which the phonons were calculated, can hide a weak charge-density wave.", "The resistivity that is given without an axis is the inverse of the conductivity's mean over directions, the mean free path is a mean too, and the plasma energy a root mean square.", "In our tests on 19 superconductors, which were without spin–orbit coupling, λ in PBEsol missed the value inferred from experiment by a factor of 1.4 on average.", "It's in PBEsol since the DFT code's linear response in r²SCAN doesn't take spin–orbit coupling."], "caution": "Some of these results are doubtful; see the notes after them.", "structure": {"cell": {"a": 5.2, "c": 2.91}, "sites": [["Ta", "1a", 0, 0, 0], ["Ta", "2d", "1/3", "2/3", 0.5], ["N", "3f", 0.3925, 0, 0]], "relaxed_in": "r²SCAN", "starting_structure": "a measured one from the Crystallography Open Database"}, "values": {"resistivity_300K_microohm_cm": 12, "resistivity_by_axis_300K_microohm_cm": {"a": 12, "c": 12}, "resistivity_rise_300K_percent_per_K": 0.44, "resistivity_77K_microohm_cm": 1.2, "resistivity_of_8nm_wire_along_best_of_three_axes_300K_microohm_cm": 29, "current_weighted_mean_free_path_300K_nm": 32, "drude_lifetime_300K_fs": 41, "electronic_thermal_conductivity_by_wiedemann_franz_300K_W_per_m_K": 64, "plasma_energy_eV": 3.2, "root_mean_square_fermi_speed_1e6_m_per_s": 0.7, "states_of_both_spins_at_fermi_level_per_eV_per_atom": 0.09, "electron_phonon_coupling_lambda": 0.12, "transport_electron_phonon_coupling": 0.12, "phonon_energy_below_which_half_of_the_transport_coupling_lies_meV": 23}, "measured": ["Measured: resistivity 128 μΩ cm (ε)."], "ground_state": {"method": "r²SCAN", "program": "dft", "energy_above_hull_meV_per_atom": 0, "magnetic_order": "none"}, "notes_on_the_results": {"notes": ["The values aren't for the structure given, but for the one to which it relaxes again in PBEsol without spin–orbit coupling, where its volume is 1.3% smaller.", "In μΩ cm, the resistivity is 1207 times the transport coupling, λ_tr, over the square of the plasma energy in eV, times 0.82 for how fully 300 K excites the phonons, and times 0.97 for the rest: the current favours the states that scatter least, and the bands change within kT of the Fermi level. The rise with temperature and the value at 77 K are by Ziman's formula, which at 77 K lay 10 to 80% above the full Boltzmann equation in our tests.", "The wire is a square one along c, the best of three directions at right angles, whose walls scatter every electron diffusely.", "The mean free path isn't scaled to the converged plasma energy, and its convergence with the mesh for the Fermi surface wasn't checked. With an eighth of the points on the mesh for the Fermi surface, the resistivity comes out 2% lower, and changes by up to 2% along single directions, and the wire's differs by 12%. The full mesh's density of states is within 3% of the converged one. The phonons' own mesh wasn't refined. The phonons were calculated directly at only some of the wavevectors that would double the primitive cell, so an instability there could be missed. They are only interpolated at q = (0.5, 0, 0) and q = (0.5, 0, 0.5) in the reciprocal axes of the cell that is given."]}, "run_times": {"this_property": ["PBEsol single point, 2 runs (6 atoms): 2 s (200 k-points) and 5 s (1,700 k-points) on 4 vCPUs (AMD EPYC).", "PBEsol relaxation (6 atoms, 637 k-points, 6 steps): 13 s on 4 vCPUs (AMD EPYC).", "PBEsol+SOC DFPT electron–phonon coupling with its ground state, Boltzmann resistivity and Eliashberg equations (6 atoms, 972 k-points, 36-point q-mesh, 18,432-point fine k- and q-mesh): 41 min on 60 vCPUs (AMD EPYC).", "Together these used 41 vCPU-hours."]}}